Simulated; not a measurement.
{"formula": "Tl2LaPuS4", "space_group": "P2/m", "property": "Bader charges", "method": {"name": "r²SCAN+rVV10, with Bader's analysis of the density", "program": "our DFT code", "known_error": "In our tests on over 100 crystals, our DFT code's and VASP's mean charges of an element differed by 0.01 e in the median, and by about 0.3 e at most, in perchlorates, where our DFT code's match a calculation with all the electrons."}, "notes": ["A Bader charge is not an oxidation state: in a salt it's usually smaller, and in an alloy it also counts how the atoms share the space.", "Our own script averages the atoms' charges, and gives any maximum of the density on a bond between two like atoms of a non-metal or metalloid to those atoms.", "The values leave out spin–orbit coupling.", "The remaining notes are on the crystal's structure and ground state.", "A partly filled 5f shell has several states in r²SCAN, and a calculation can end in one that is up to 0.1 eV per atom above the lowest, with another gap and another ranking of the magnetic orders.", "r²SCAN puts the filled 5f levels of plutonium too high and the empty ones too low, so the real gap may be much wider than r²SCAN's.", "With spin–orbit coupling a gap in r²SCAN+rVV10 is usually too narrow, so it needn't be nearer the real one than the gap without.", "r²SCAN+rVV10 can choose the wrong magnetic order, or give one to a crystal that really has none."], "caution": "The crystal's structure or ground state is in some doubt; see the notes after the results.", "structure": {"cell": {"a": 7.222, "b": 4.198, "c": 7.753, "beta": 108.28}, "sites": [["Tl", "1a", 0, 0, 0], ["Tl", "1e", 0.5, 0.5, 0], ["La", "1f", 0, 0.5, 0.5], ["Pu", "1g", 0.5, 0, 0.5], ["S", "2m", 0.2433, 0, 0.7069], ["S", "2n", 0.2732, 0.5, 0.2967]], "relaxed_in": "r²SCAN+rVV10", "starting_structure": "a calculated one from the Alexandria database"}, "values": {"mean_charges_e": {"Tl": 0.59, "La": 1.9, "Pu": 1.82, "S": -1.23}, "mean_basin_volumes_Å3": {"Tl": 30.9, "La": 21.1, "Pu": 20.8, "S": 29.9}}, "ground_state": {"method": "r²SCAN+rVV10", "program": "our DFT code", "energy_above_hull_meV_per_atom": 9, "magnetic_order": "antiferromagnetic"}, "notes_on_the_results": {"notes": ["The remaining notes are on the crystal's structure and ground state.", "The ground state's moments on plutonium are the spins alone, without the orbital moments that spin–orbit coupling brings. The real moments on plutonium, and their order, may be quite different, or they may vanish."]}, "run_times": {"this_property": ["Our DFT code, r²SCAN+rVV10 single point with Bader charges (16 atoms, 105 k-points, spin-polarised): 43 s on 16 vCPUs (AMD EPYC)."]}}